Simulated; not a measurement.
{"formula": "Ca4CoO6", "space_group": "R-3c", "property": "relaxed structure and formation energy", "method": {"name": "r²SCAN+U (U = 2.3 eV on Co)", "program": "dft", "known_error": "On oxides and halides with a U in our tests, it missed measured formation enthalpies by 0.03 eV per atom and volumes by 1% on average. Its competing phases and elements may have used any of our builds. Put on one zero, their energies agreed within 0.13 meV per atom in nine of ten, but about one magnetic run in fifty ended in another state."}, "notes": ["A learned potential took the relaxation's first steps, and DFT finished it. No distortion of lower symmetry was looked for, except any that an order of spins or orbitals brings, so the crystal may be unstable against one.", "The hull is built from a list of measured and predicted phases of these elements, in the same method. Most of those were relaxed by a learned potential and then loosely by DFT, which in a few left the potential's cell as it was.", "The energies of the metals with a U, and of O₂, F₂ and Cl₂, each have a shift that is fitted to measured formation enthalpies.", "A label such as Ca1 counts that element's sites, in the structure's order.", "The formation energy is relative to fcc Ca, Co's fitted energy and O₂'s fitted energy.", "Our list of phases has no other structure of this formula, so none was compared.", "In our tests on oxides, the gap in r²SCAN with a U missed measured ones by 0.5 eV on average, and was about as often too wide as too narrow.", "r²SCAN+U can choose the wrong magnetic order, or give one to a crystal that really has none."], "caution": "Some of these results are doubtful; see the notes after them.", "values": {"formation_energy_eV_per_atom": -2.682, "energy_above_hull_meV_per_atom": 20, "band_gap_eV": 1.82, "gap_is_direct": true, "least_direct_gap_eV": 1.82, "density_g_per_cm3": 3.95, "volume_Å3_per_atom": 12.06, "magnetic_order": "antiferromagnetic", "kind_of_order_is_decided_in_this_method": true, "net_moment_μB_per_formula_unit": 0.0, "dimensions_of_bonding": 3, "is_polar": false, "nearest_neighbours_Å": {"Co–O": 1.92, "Ca–O": 2.28}, "neighbours": {"Ca1": "6 O at 2.28 Å [distorted CaO₆ trigonal prism]", "Ca2": "8 O at 2.42 to 2.59 Å", "Co": "6 O at 1.92 Å [CoO₆ octahedron]", "O": "1 Co at 1.92 Å and 5 Ca at 2.28 to 2.59 Å"}, "shortest_distances_of_other_pairs_Å": {"Ca–Co": 2.77, "Ca–Ca": 3.36}, "lowest_mixture_of_other_formulas": [{"formula": "CaO", "space_group": "Fm-3m", "share_of_atoms": 0.545, "formation_energy_eV_per_atom": -3.293, "structure_is_from": "the Materials Project"}, {"formula": "CaCo2O4", "space_group": "Pmmn", "share_of_atoms": 0.318, "formation_energy_eV_per_atom": -1.879, "structure_is_from": "the Materials Project"}, {"formula": "CaO2", "space_group": "C2/c", "share_of_atoms": 0.136, "formation_energy_eV_per_atom": -2.259, "structure_is_from": "OQMD"}], "energy_above_that_mixture_meV_per_atom": 20}, "structure": {"cell": {"a": 9.114, "c": 11.065}, "sites": [["Ca", "6a", 0, 0, 0.25], ["Ca", "18e", 0.369, 0, 0.25], ["Co", "6b", 0, 0, 0], ["O", "36f", 0.0293, 0.1846, 0.4003]], "relaxed_in": "r²SCAN+U (U = 2.3 eV on Co)", "before_relaxation": {"source": "a calculated one from the Alexandria database", "space_group": "R-3c", "cell": {"a": 9.185, "c": 11.154}, "sites": [["Ca", "6a", 0, 0, 0.25], ["Ca", "18e", 0.3693, 0, 0.25], ["Co", "6b", 0, 0, 0], ["O", "36f", 0.0299, 0.1855, 0.4002]]}}, "notes_on_the_results": {"notes": ["The lowest orders that were compared lie within 1 meV per magnetic atom of each other, so in this method the crystal would order only below about 10 K, if at all, unless other pairs of spins couple more strongly.", "Through its 6 O, Ca1 shares faces with 2 Co, edges with 9 Ca, and corners with 6 Ca (Ca–O–Ca 169°). Through its 8 O, Ca2 shares faces with 4 Ca and 2 Co, edges with 7 Ca, and corners with 6 Ca and 2 Co. Through its 6 O, Co shares faces with 8 Ca, and corners with 6 Ca.", "Occupations of the d shells' natural orbitals, out of 1 for each spin, with U = 2.3 eV on Co: Co, majority 1.00 × 3, 0.57, 0.56 and minority 1.00, 0.99, 0.44, 0.39, 0.18.", "The electrons with a U may settle in several states, and this is the lowest that a search found in this cell. The orbitals with a U have less symmetry than the starting structure, and the atoms were free to follow.", "The band gap is direct, at Γ."]}, "run_times": {"relaxation_and_ground_state": ["The learned potential PET-OMat, first guess at the structure, which DFT may not use (22 atoms): 14 s on 4 vCPUs (AMD EPYC).", "r²SCAN+U single point, 13 runs (22 atoms): from 11 s (32 k-points, light settings) to 39 s (32 k-points, spin-polarised) on 4 vCPUs (AMD EPYC), summing to 4.9 min.", "r²SCAN+U single point, 12 runs (spin-polarised, light settings): from 11 s (22 atoms, 96 k-points) to 69 s (44 atoms, 48 k-points) on 16 vCPUs (AMD EPYC), summing to 5.8 min.", "r²SCAN+U search for the lowest filling of the orbitals, 3 runs (22 atoms, spin-polarised, light settings): from 21 s (12 k-points) to 16 min (3×3×3 k-mesh) on 4 vCPUs (AMD EPYC), summing to 22 min.", "r²SCAN+U relaxation, 5 runs (22 atoms, spin-polarised): from 16 s (32 k-points, 5 steps) to 32 s (128 k-points, 2 steps) on 16 vCPUs (AMD EPYC), summing to 1.9 min.", "r²SCAN+U single point with band energies, 2 runs (22 atoms, 128 k-points, spin-polarised): 25 s (bands at 7 k-points) and 61 s (bands at 146 k-points) on 16 vCPUs (AMD EPYC).", "Together these used 4.2 vCPU-hours."]}}